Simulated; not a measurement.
{"material": "amorphous SiO₂/largely crystalline HfO₂ with an oxide layer of Bi, at 3.6×10¹⁴ cations/cm²", "family": "thinner and thicker dipole layers between amorphous silica and largely crystalline hafnia", "design": {"dopant": "Bi", "codopant": null, "share": 50, "cations": 4}, "added_cations_1e14_per_cm2": {"Bi": 3.63}, "method": "Learned potentials made this structure. NEP89 quenched the two films, and PET-MAD relaxed them, and then, with every mass set to 25 u, melted the middle of the stack at 5000 K, held it at 3200 K for 4.5 ps, cooled it to 1400 K in 9 ps and then to 100 K, and relaxed it. r²SCAN at 500 eV (PAW, Γ point, dipole correction) then relaxed it for up to 12 steps, towards 0.12 eV/Å. Atoms tagged 0 stayed where the potentials put them, and those tagged 2 moved as one body. The undoped stacks' and crystalline oxides' values were calculated beforehand in the DFT code, with the same PAW files. A threshold shift is the vacuum step of a blank, which is the same stack with a layer of HfO₂, less this stack's. The blank's layer has as many cations as this one. What HSE06 adds to the blank is taken from a blank with eight. No cell was tested for whether bonds still join the silica to the hafnia.", "check_against_measurements": "At this dose the method failed its check. With La, Al and Y, mean shifts from the blank were 0.165 V off, where predicting no shift gives 0.166, though the three came out in the measured order. From the stack with no layer, which wasn't the check's zero, they were 0.05 V off. The measured values were interpolated or scaled from other doses, and the other elements and quantities are unchecked at this one. No measured shift was compared for Bi.", "limits": "There is no silicon channel, gate metal or fixed charge, and the layer was put at the interface by hand. The potentials have no explicit long-range electrostatics. PET-MAD's energies favour large dipoles more than r²SCAN's do, so it probably exaggerates differences between layers. The slab's free faces can set its gap. The melt's height is fixed by an assumed volume for each oxide, which the added thickness mostly repeats.", "note": "This is one small glass. Its step scatters from glass to glass by 0.6 to 1.2 V, depending on the layer, so only the mean of many is a prediction. A state's shares are as the DFT code divides it among the atoms, and another division would give other shares.", "zero_of_the_shifts": "The blank only adds HfO₂ to HfO₂, which should shift nothing, yet its vacuum step lies 0.21 ± 0.05 V from that of the stack with no layer, for an unknown cause. So the zero of these shifts is unsure by about that much, and those from the blank were mostly more negative than the measured ones.", "threshold_shift_of_all_cells_V": {"mean": -0.483, "standard_error": 0.069, "cells": 128, "mean_from_the_stack_with_no_layer": -0.269}, "r2SCAN": {"vacuum_step_hafnia_less_silica_eV": -0.934, "slab_gap_eV": 3.881, "highest_filled_state_shares": {"O": 0.92, "Si": 0.0, "Hf": 0.04, "Bi": 0.04}, "lowest_empty_state_shares": {"O": 0.43, "Si": 0.01, "Hf": 0.13, "Bi": 0.44}, "threshold_shift_V": -0.884, "largest_force_left_eV_per_angstrom": 0.069, "dopants": {"Bi": {"effective_coordination_number": 3.74, "oxygen_bond_angstrom": 2.205, "share_of_its_oxygens_on_Si": 0.17, "share_of_its_oxygens_on_Hf": 0.83}}, "Si_O_Si_bridges": 47, "oxygens_on_one_Si": 2, "O_O_bonds": 0}, "structure_from_the_learned_potentials": {"cell_angstrom": [10.5, 10.5, 28.0], "elements": "O O O Si O O Si Si O O O O O O Si O O Si Si O O O Si O O Si Si Si Si O O O Si Si O O O O O O O O O Si O Si O O O O O O Si Si Si O Si O Si O Si O O Si O Si Si O O O O O O O Hf Hf O O O Hf O O O Hf O Hf Hf O O O O Hf O Hf O O Hf O Hf O Hf O O Hf O Hf O O O O O O Hf O O O O Hf Hf Hf O O O O O Hf O Hf O O O Hf Hf Hf O O Hf O Hf O O O O O O O O Bi Bi O Bi O Bi O", "tags": "0101010001001100011110011111000000101000011100110011001110000000111100112121111221111222211111112111122221221222211122112221111212112112212211211111111111", "positions_angstrom": [[1.491, 1.993, 8.703], [2.272, 4.171, 10.106], [9.067, 2.102, 5.197], [3.384, 9.862, 11.235], [9.126, 8.83, 7.355], [2.525, 5.816, 12.167], [10.117, 4.784, 8.079], [3.852, 3.66, 6.366], [1.049, 8.034, 7.421], [4.332, 9.031, 10.175], [8.272, 7.332, 5.354], [5.706, 0.946, 7.924], [7.257, 2.195, 9.596], [0.21, 10.176, 8.88], [5.2, 6.271, 6.98], [8.322, 10.027, 5.159], [3.523, 3.583, 7.926], [0.887, 0.857, 9.725], [2.129, 4.287, 11.72], [0.56, 3.934, 12.009], [9.176, 9.397, 11.466], [2.605, 4.09, 5.454], [10.39, 8.672, 8.357], [2.031, 0.075, 10.617], [8.574, 6.9, 11.97], [7.269, 2.379, 11.209], [7.664, 10.0, 11.32], [9.975, 3.403, 10.903], [1.323, 4.971, 5.828], [8.034, 4.657, 5.551], [4.728, 7.453, 5.975], [4.507, 6.543, 8.428], [7.152, 0.854, 8.675], [3.943, 8.838, 6.27], [2.495, 7.309, 9.971], [4.949, 4.838, 6.276], [10.033, 4.47, 9.659], [9.481, 3.463, 7.375], [6.614, 1.457, 5.478], [8.233, 0.871, 7.456], [0.058, 4.29, 5.089], [7.316, 10.112, 9.707], [3.176, 3.175, 12.33], [3.765, 7.888, 9.102], [1.112, 4.947, 7.456], [1.286, 8.006, 5.809], [10.354, 1.822, 10.575], [3.849, 2.127, 10.021], [4.82, 10.1, 5.844], [6.773, 6.34, 7.242], [8.46, 3.445, 11.524], [9.965, 7.733, 9.619], [9.26, 3.594, 5.758], [5.319, 1.043, 6.334], [2.755, 2.956, 9.15], [2.924, 8.606, 12.233], [4.255, 2.173, 11.592], [9.29, 6.03, 7.439], [9.034, 8.709, 5.73], [0.013, 8.662, 5.081], [8.076, 6.075, 6.358], [2.578, 8.879, 5.42], [1.52, 6.485, 5.331], [8.101, 0.973, 5.833], [4.137, 0.583, 12.04], [2.14, 7.299, 11.577], [9.642, 7.852, 11.224], [0.587, 7.555, 11.927], [3.565, 8.89, 7.85], [4.25, 2.17, 5.938], [5.771, 2.76, 11.749], [7.682, 1.001, 11.934], [6.957, 5.388, 22.213], [9.859, 3.388, 17.957], [4.245, 5.625, 22.313], [4.687, 9.037, 18.558], [1.58, 7.475, 15.38], [4.672, 10.37, 16.808], [8.463, 3.17, 15.556], [4.361, 1.723, 22.352], [8.269, 0.274, 22.355], [0.585, 1.814, 16.317], [7.646, 3.956, 19.124], [9.566, 9.216, 18.494], [4.883, 3.447, 19.039], [7.026, 7.316, 21.526], [1.462, 3.581, 20.744], [5.323, 7.338, 22.746], [0.042, 3.506, 22.332], [6.443, 2.258, 17.045], [2.928, 0.952, 18.928], [10.361, 3.579, 15.894], [7.589, 8.166, 14.926], [8.193, 2.198, 18.093], [8.318, 1.379, 19.948], [10.478, 7.281, 18.923], [9.619, 9.096, 22.148], [3.19, 2.496, 16.774], [4.034, 5.24, 18.544], [2.885, 8.556, 17.463], [4.636, 1.712, 18.077], [8.085, 8.074, 22.919], [8.372, 6.198, 20.382], [9.235, 5.125, 21.907], [5.752, 1.972, 20.919], [1.361, 1.882, 18.117], [2.775, 2.132, 21.271], [4.955, 5.412, 20.498], [8.49, 0.239, 17.486], [2.39, 5.038, 21.75], [3.039, 0.015, 22.512], [8.544, 9.029, 20.438], [6.447, 3.894, 20.765], [4.859, 7.834, 15.271], [2.456, 6.434, 19.271], [0.566, 10.372, 18.83], [10.318, 6.785, 22.392], [4.234, 8.952, 21.982], [6.501, 3.844, 15.555], [6.265, 6.875, 16.502], [4.692, 3.673, 22.827], [5.553, 0.033, 22.473], [8.08, 3.312, 21.811], [3.39, 9.291, 20.184], [10.437, 5.595, 16.723], [9.205, 5.454, 18.616], [2.791, 5.489, 16.886], [9.446, 1.817, 21.689], [7.0, 5.637, 14.923], [0.267, 0.368, 22.3], [7.934, 6.308, 17.464], [3.258, 4.019, 15.551], [6.889, 0.132, 20.847], [1.518, 7.022, 17.474], [10.079, 8.475, 16.713], [2.938, 7.366, 22.208], [1.748, 0.236, 20.779], [5.026, 7.01, 18.255], [1.354, 6.843, 21.001], [5.859, 8.787, 20.579], [0.436, 1.89, 20.166], [0.058, 5.072, 20.318], [0.896, 8.812, 21.115], [5.283, 4.921, 16.775], [6.608, 9.152, 12.163], [2.03, 3.661, 18.849], [4.894, 3.431, 14.542], [9.913, 7.164, 15.143], [6.885, 10.13, 16.006], [5.77, 0.296, 19.045], [6.738, 7.26, 13.114], [1.469, 4.018, 14.768], [3.195, 9.074, 15.409], [6.643, 8.71, 17.476]]}, "structure_after_r2SCAN": {"cell_angstrom": [10.5, 10.5, 28.0], "elements": "O O O Si O O Si Si O O O O O O Si O O Si Si O O O Si O O Si Si Si Si O O O Si Si O O O O O O O O O Si O Si O O O O O O Si Si Si O Si O Si O Si O O Si O Si Si O O O O O O O Hf Hf O O O Hf O O O Hf O Hf Hf O O O O Hf O Hf O O Hf O Hf O Hf O O Hf O Hf O O O O O O Hf O O O O Hf Hf Hf O O O O O Hf O Hf O O O Hf Hf Hf O O Hf O Hf O O O O O O O O Bi Bi O Bi O Bi O", "tags": "0101010001001100011110011111000000101000011100110011001110000000111100112121111221111222211111112111122221221222211122112221111212112112212211211111111111", "positions_angstrom": [[1.491, 1.993, 8.703], [2.285, 4.152, 10.118], [9.067, 2.102, 5.197], [3.428, 9.873, 11.206], [9.126, 8.83, 7.355], [2.566, 5.829, 12.132], [10.117, 4.784, 8.079], [3.852, 3.66, 6.366], [1.049, 8.034, 7.421], [4.367, 9.03, 10.15], [8.272, 7.332, 5.354], [5.706, 0.946, 7.924], [7.376, 2.192, 9.555], [0.207, 10.171, 8.897], [5.2, 6.271, 6.98], [8.322, 10.027, 5.159], [3.523, 3.583, 7.926], [0.908, 0.85, 9.729], [2.178, 4.287, 11.735], [0.597, 3.956, 12.009], [9.168, 9.331, 11.411], [2.605, 4.09, 5.454], [10.39, 8.672, 8.357], [2.062, 0.067, 10.605], [8.661, 6.744, 11.774], [7.346, 2.343, 11.167], [7.646, 9.928, 11.306], [10.022, 3.4, 10.906], [1.323, 4.971, 5.828], [8.034, 4.657, 5.551], [4.728, 7.453, 5.975], [4.507, 6.543, 8.428], [7.152, 0.854, 8.675], [3.943, 8.838, 6.27], [2.501, 7.326, 9.951], [4.949, 4.838, 6.276], [10.048, 4.459, 9.657], [9.481, 3.463, 7.375], [6.614, 1.457, 5.478], [8.233, 0.871, 7.456], [0.058, 4.29, 5.089], [7.278, 10.1, 9.696], [3.314, 3.229, 12.299], [3.777, 7.892, 9.095], [1.112, 4.947, 7.456], [1.286, 8.006, 5.809], [10.407, 1.817, 10.606], [3.851, 2.106, 10.001], [4.82, 10.1, 5.844], [6.773, 6.34, 7.242], [8.518, 3.404, 11.544], [10.032, 7.684, 9.577], [9.26, 3.594, 5.758], [5.319, 1.043, 6.334], [2.759, 2.948, 9.15], [2.966, 8.61, 12.196], [4.339, 2.173, 11.548], [9.29, 6.03, 7.439], [9.034, 8.709, 5.73], [0.013, 8.662, 5.081], [8.076, 6.075, 6.358], [2.578, 8.879, 5.42], [1.52, 6.485, 5.331], [8.101, 0.973, 5.833], [4.202, 0.585, 11.998], [2.168, 7.308, 11.556], [9.676, 7.804, 11.163], [0.619, 7.576, 11.912], [3.565, 8.89, 7.85], [4.25, 2.17, 5.938], [5.842, 2.778, 11.582], [7.677, 0.946, 11.902], [7.319, 4.921, 21.788], [10.213, 2.943, 17.526], [4.607, 5.158, 21.888], [5.036, 8.567, 18.15], [1.903, 7.051, 14.966], [5.032, 9.904, 16.39], [8.819, 2.786, 15.049], [4.724, 1.256, 21.927], [8.631, -0.193, 21.93], [0.91, 1.374, 15.896], [8.021, 3.478, 18.718], [9.935, 8.769, 18.082], [5.26, 2.969, 18.615], [7.388, 6.849, 21.101], [1.825, 3.114, 20.318], [5.685, 6.871, 22.321], [0.405, 3.039, 21.907], [6.836, 1.803, 16.632], [3.309, 0.491, 18.492], [10.696, 3.146, 15.477], [7.844, 7.694, 14.616], [8.566, 1.738, 17.696], [8.694, 0.908, 19.531], [10.819, 6.822, 18.488], [9.981, 8.629, 21.723], [3.52, 2.035, 16.359], [4.364, 4.74, 18.139], [3.236, 8.093, 17.064], [5.006, 1.246, 17.641], [8.447, 7.607, 22.494], [8.734, 5.732, 19.957], [9.597, 4.658, 21.481], [6.114, 1.505, 20.494], [1.744, 1.422, 17.678], [3.138, 1.665, 20.846], [5.317, 4.946, 20.073], [8.833, -0.228, 17.094], [2.753, 4.571, 21.325], [3.402, -0.452, 22.087], [8.906, 8.562, 20.012], [6.809, 3.427, 20.339], [5.163, 7.37, 14.822], [2.8, 5.965, 18.85], [0.943, 9.913, 18.385], [10.68, 6.318, 21.967], [4.596, 8.485, 21.557], [6.851, 3.39, 15.13], [6.577, 6.41, 16.116], [5.054, 3.206, 22.402], [5.915, -0.434, 22.047], [8.442, 2.846, 21.386], [3.745, 8.836, 19.767], [10.795, 5.158, 16.321], [9.56, 4.99, 18.192], [3.136, 5.024, 16.467], [9.808, 1.35, 21.264], [7.155, 5.212, 14.417], [0.629, -0.099, 21.875], [8.246, 5.73, 16.977], [3.635, 3.551, 15.137], [7.251, -0.334, 20.422], [1.884, 6.541, 17.05], [10.383, 8.054, 16.281], [3.3, 6.899, 21.783], [2.11, -0.231, 20.354], [5.348, 6.526, 17.84], [1.717, 6.376, 20.576], [6.222, 8.32, 20.154], [0.801, 1.431, 19.73], [0.411, 4.595, 19.881], [1.259, 8.345, 20.69], [5.57, 4.426, 16.337], [6.643, 9.035, 12.157], [2.418, 3.209, 18.43], [5.266, 2.79, 14.197], [10.243, 6.723, 14.737], [7.234, 9.68, 15.624], [6.128, -0.16, 18.622], [6.785, 6.964, 12.868], [1.817, 3.64, 14.413], [3.52, 8.662, 15.026], [6.974, 8.231, 17.096]]}, "run_times": ["melt and quench of 2 cells with the learned potential PET-MAD, 64 runs (154 atoms): 1,754 to 5,091 s each on 4 vCPUs (AMD EPYC, Intel Xeon).", "r²SCAN relaxation, 128 runs (154 atoms): 95 to 1,143 s each on 16 vCPUs (AMD EPYC, Intel Xeon).", "HSE06 single point, 4 runs (154 atoms): 344 to 1,081 s each on 16 vCPUs (AMD EPYC, Intel Xeon)."]}